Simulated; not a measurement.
{"formula": "CsMn3O6", "space_group": "C2/m", "property": "magnetocrystalline anisotropy and orbital moments", "method": {"name": "r²SCAN with spin–orbit coupling, in the projected form, by second variation, without the spins' canting", "program": "dft", "known_error": "Our tests hardly cover such a crystal, and so don't give its error. r²SCAN has no unique form for spins that can tilt. On 60 random magnets with small cells, in the DFT code but with older PAW data and coarser k-meshes, the spin–orbit part in its multicollinear form, which we trust less, differed from the projected form's by a median of 21%, and had the other sign for 6."}, "notes": ["The anisotropy is for 0 K, and includes the dipolar energy. We haven't tested the orbital moments against measurements.", "The remaining notes are on the crystal's structure and ground state.", "In our tests on oxides, the gap in r²SCAN with a U missed measured ones by 0.5 eV on average, and was about as often too wide as too narrow.", "r²SCAN+U can choose the wrong magnetic order, or give one to a crystal that really has none."], "caution": "Some of these results are doubtful; see the notes after them.", "values": {"anisotropy_constant_MJ_per_m3": 0.18, "anisotropy_energy_meV_per_magnetic_atom": 0.059, "easy_axis": "[0.83 0 1]", "hard_axis": "[1 0 −0.26]", "direction_is_clear_of_the_known_error": null, "orbital_moments_μB": {"spins along [0.83 0 1]": {"Mn1": -0.016, "Mn2": -0.013}, "spins along b": {"Mn1": -0.013, "Mn2": -0.011}}}, "structure": {"cell": {"a": 4.96, "b": 8.817, "c": 7.288, "beta": 103.25}, "sites": [["Cs", "2a", 0, 0, 0], ["Mn", "2d", 0, 0.5, 0.5], ["Mn", "4h", 0, 0.1687, 0.5], ["O", "4i", 0.2102, 0, 0.6339], ["O", "8j", 0.2238, 0.3221, 0.6415]], "relaxed_in": "r²SCAN+U (U = 1.7 eV on Mn)", "starting_structure": "a calculated one, made by putting other elements into a structure from the Materials Project or the Crystallography Open Database and relaxing it with the learned potential PET-OMat"}, "ground_state": {"method": "r²SCAN+U", "program": "dft", "energy_above_hull_meV_per_atom": 0, "magnetic_order": "antiferromagnetic"}, "notes_on_the_results": {"notes": ["In the calculated order, spins are opposed in all of the Mn2–Mn2 pairs at 2.86 Å and in all of the Mn1–Mn2 pairs at 2.89 Å. An element's sites are numbered as they come in the structure. The real crystal's pattern can be another.", "These values may be far off, even in sign, since it is an insulator whose Mn has 4 of one spin's d orbitals, and none of the other's, over 80% full.", "Spin–orbit coupling is added to the collinear state by second variation. In r²SCAN the spin moments within atomic spheres are Mn1 ±3.22, Mn2 ±2.46 μB. This calculation leaves out the U, so its moments and gap differ from the ground state's. Without spin–orbit coupling, and on a rough k-mesh, the gap is about 0.7 eV.", "The easiest direction comes out as [0.83 0 1]. Spins along b cost 0.059 meV per magnetic atom more, and along [1 0 −0.26], the hardest, 0.292. The barrier between the first two is K = 0.182 MJ/m³. In our tests on insulators semilocal functionals have missed by as much as this K, so which direction is easiest is in some doubt.", "In meV per magnetic atom, the energy along b less that along [0.83 0 1] is made of +0.087 from spin–orbit coupling in second variation and −0.028 from the dipolar fields between the atoms (without a sample's shape). Half the change in each element's spin–orbit energy is Cs −0.004, Mn +0.088, O +0.003. That splits what two elements cause together equally between them, and would add up to the first part if second order were exact.", "Orbital moments are means over a site's atoms, projected on orthogonalised (Löwdin) atomic orbitals, in second variation, and positive where parallel to the atom's spin.", "The dipolar part is summed over the spin density of the run without spin–orbit coupling. It leaves out each atom's field on itself, taking an atom to be all the points that lie nearest to it. With touching spheres as the atoms, it would be −0.021 meV per magnetic atom, in place of −0.028.", "In its projected form, r²SCAN sees the spin density only along the direction that is being tested, so a tilt of the spins away from that direction has no exchange field. Symmetry lets the spins cant when they lie along some of these directions. The projected form leaves out the energy of that canting, which can exceed the whole anisotropy, and reverse its sign. Second variation in the multicollinear form, which includes canting but can also give an ion a false anisotropy, above all one of spin ½, would make the whole energy along b less that along [0.83 0 1] +0.049 meV per magnetic atom, in place of +0.059.", "The finest k-mesh has 432 points, with a smearing of 0.05 eV. The directions are compared by their free energies at that smearing. The PAW data and the cutoff, of 594 eV, are the defaults of the DFT code."]}, "run_times": {"this_property": ["r²SCAN single point (20 atoms, 54 k-points, spin-polarised): 22 s on 4 vCPUs (Intel Xeon).", "NumPy and SciPy, dipolar sum over the spin density: 11 s on 4 vCPUs (Intel Xeon).", "r²SCAN single point with force-theorem magnetic anisotropy, continued from the converged state, 2 runs (20 atoms, 54 k-points, 432-point k-mesh for the non-self-consistent bands, spin-polarised): 5.0 to 5.5 min each on 4 vCPUs (Intel Xeon).", "Together these used 44 vCPU-minutes."]}}